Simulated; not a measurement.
{"formula": "Co4AsP3", "space_group": "Pm", "property": "magnetic ground state among collinear orders", "method": {"name": "r²SCAN", "program": "dft", "known_error": "On metals of V to Ni other than oxides and halides in our tests, it told rightly whether a magnet has a net moment or is an antiferromagnet in 82 of 96, made strong magnets' net moments 14% too large on average, and gave moments to 13 of 22 that have no magnetic order. Its competing phases and elements may have used any of our builds. Put on one zero, their energies agreed within 0.13 meV per atom in nine of ten, but about one magnetic run in fifty ended in another state."}, "notes": ["The moments are spins alone, and a site's is that within a sphere whose radius is about 0.4 of its atom's shortest bond.", "A label such as Co1 counts that element's sites, in the structure's order.", "The polarisation is averaged over about 0.1 eV.", "Moments that are too large can reverse the polarisation's sign, as they do in iron.", "r²SCAN puts the magnetic metals Cr, Fe and Co too low in energy beside many of their compounds, so one that has been made can seem unstable, most of all where that element is among its competing phases.", "In our tests r²SCAN made most magnetic metals' net moments too large, a few by over half. A weak moment can be several times too large, and even a large one may not be real."], "caution": "Some of these results are doubtful; see the notes after them.", "values": {"magnetic_order": "ferromagnetic", "kind_of_order_is_decided_in_this_method": true, "net_moment_μB_per_formula_unit": 1.22, "magnetisation_T": 0.15, "site_moments_μB": {"Co1": 0.31, "Co2": 0.36, "Co3": 0.32, "Co4": 0.32}, "spin_polarisation_at_fermi_level_percent": 50, "list_of_orders": [{"order": "parallel spins", "energy_meV_per_magnetic_atom": 0}, {"order": "spins opposed in none of the Co3–Co4 pairs at 2.53 Å, none of the Co1–Co2 pairs at 2.62 Å, half of the Co1–Co3 pairs at 2.73 Å, half of the Co2–Co4 pairs at 2.90 Å and all of the Co3–Co4 pairs at 5.61 Å", "energy_meV_per_magnetic_atom": 10.6}, {"order": "spins opposed in none of the Co3–Co4 pairs at 2.53 Å, none of the Co1–Co2 pairs at 2.62 Å, all of the Co1–Co3 pairs at 2.73 Å, none of the Co2–Co4 pairs at 2.90 Å and all of the Co3–Co4 pairs at 5.61 Å", "energy_meV_per_magnetic_atom": 11.6}, {"order": "spins opposed in all of the Co3–Co4 pairs at 2.53 Å, none of the Co1–Co2 pairs at 2.62 Å, none of the Co1–Co3 pairs at 2.73 Å, none of the Co2–Co4 pairs at 2.90 Å and all of the Co3–Co4 pairs at 5.61 Å", "energy_meV_per_magnetic_atom": 13.0}]}, "structure": {"cell": {"a": 5.063, "b": 3.306, "c": 5.638, "beta": 90.12}, "sites": [["Co", "1a", 0, 0, 0], ["Co", "1a", 0.4925, 0, 0.0872], ["Co", "1b", -0.0015, 0.5, 0.6137], ["Co", "1b", 0.4841, 0.5, 0.5094], ["As", "1a", 0.8015, 0, 0.3855], ["P", "1a", 0.3, 0, 0.7209], ["P", "1b", 0.1965, 0.5, 0.2153], ["P", "1b", 0.6913, 0.5, 0.8827]], "relaxed_in": "r²SCAN", "starting_structure": "a calculated one from the Open Quantum Materials Database"}, "ground_state": {"method": "r²SCAN", "program": "dft", "energy_above_hull_meV_per_atom": 43}, "notes_on_the_results": {"notes": ["By their coarse meshes of k-points, the list's energies can be several meV off.", "DFT often gives a metal weak moments that the real one lacks, so this one's may not be real.", "This is the lowest state found from 32 collinear starts. The list's distances and energies, per Co, are from rougher runs with fewer k-points, on the structure relaxed from parallel spins. With the two compared states relaxed and with the full k-points, the best other state lies 8.9 meV per Co higher. The list leaves out further states, from +12.0 up."]}}